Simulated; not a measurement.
{"formula": "Ag2In2TeSe3", "space_group": "C2", "property": "point defect", "of": {"defect": "interstitial H"}, "method": {"name": "HSE06 supercell at one k-point, with the atoms held where r²SCAN+rVV10 left them after a search in PBEsol, and corrected for its size", "program": "VASP 6.6.1, with our DFT code for the band gap and the permittivities, and pydefect 0.10.1 for the correction", "known_error": "Hydrogen's levels were 0.09 eV from measured ones on average in eight semiconductors."}, "notes": ["Only its likeliest places were calculated, so a lower one may have been missed. Only the nearest neighbours are listed, so longer bonds may be left out.", "A shallow level's depth isn't the hybrid's own, since the model takes its mass and permittivity from the study in r²SCAN.", "The remaining notes are on the crystal's structure and ground state.", "r²SCAN+rVV10 puts Cu's and Ag's filled d levels too high, so such a compound's gap is typically 0.6 to 1.1 eV too narrow, and can close."], "caution": "Some of these results are doubtful; see the notes after them.", "values": {"host_band_gap_eV": 0.93, "stable_charges": [1, 0], "transition_levels": [{"charges": "+1/0", "above_valence_band_eV": 0.92, "below_conduction_band_eV": 0.01, "kind": "shallow donor"}]}, "structure": {"cell": {"a": 13.485, "b": 6.165, "c": 6.248, "beta": 116.81}, "sites": [["Ag", "4c", 0.1331, 0, 0.8679], ["In", "4c", 0.1272, 0.5196, 0.3848], ["Te", "2a", 0, 0.2526, 0], ["Se", "2b", 0, 0.7603, 0.5], ["Se", "4c", 0.2507, 0.2659, 0.7412]], "relaxed_in": "r²SCAN+rVV10", "starting_structure": "a calculated one from the Open Quantum Materials Database"}, "ground_state": {"method": "r²SCAN+rVV10", "program": "our DFT code", "energy_above_hull_meV_per_atom": 8, "magnetic_order": "none"}, "notes_on_the_results": {"notes": ["Charges from +1 to −1 were calculated, in a supercell of 48 atoms whose images lie 11.5 Å apart. There, at one mean-value k-point, away from Γ, VASP relaxed 14 defect structures with PBEsol, and then, with r²SCAN+rVV10, the best at each charge that the defect held. A relaxation stops, often at its first step in the second functional, once it is predicted to gain under 4 meV more in the first or 8 meV in the second, and that gain is counted. One that runs out of steps may have up to 50 meV left. The size correction (after Kumagai and Oba) uses a static permittivity of 10.2 to 10.9 by axis, from our DFT code's perturbation theory with r²SCAN. That functional gives this crystal a direct gap of only 0.44 eV, so the permittivity is a rough one, from a coarse k-mesh that avoids the points of high symmetry.", "VASP then ran HSE06 on four of the defect's structures and on the perfect cell, with the atoms held. Those are the states that were stable in r²SCAN or might become so, and the hybrid hasn't tested any other charge. The valence-band top is the perfect cell's highest level, moved by r²SCAN's step from its k-point to the true top, and the gap of 0.9 eV is HSE06's by our DFT code. These values leave out spin–orbit coupling, which narrows the ground state's gap by 0.08 eV.", "As the Fermi level rises through the gap, the defect's charge goes from +1 to 0. (+1/0) is shallow: no deeper state of its electron was found, and a hydrogen-like model with a calculated band mass of 0.09 free-electron masses binds it by roughly 0.011 eV. No negative state was found to be stable in the gap (though the crossing (+1/−1) lies only 0.18 eV inside the conduction band).", "Counting from the valence-band top, the study from r²SCAN+rVV10's energies, in the same gap, has (+1/0) shallow, about 0.011 eV from the conduction-band bottom by a hydrogen-like model.", "At a charge of +1, it has 1 Se at 1.55 Å."]}, "run_times": {"this_property": ["Our DFT code, r²SCAN single point, 2 runs (8 atoms): 10 s (36 k-points) and 22 s (180 k-points) on 4 vCPUs (AMD EPYC).", "Our DFT code, r²SCAN single point with band energies (8 atoms, 96 k-points, bands at 180 k-points): 14 s on 16 vCPUs (AMD EPYC).", "Our DFT code, r²SCAN single point with band energies, 3 runs (8 atoms, 96 k-points): from 13 s (bands at 6 k-points) to 16 s (bands at 15 k-points) on 4 vCPUs (AMD EPYC), summing to 43 s.", "Our DFT code, HSE06 single point with band energies (8 atoms, 75 k-points, bands at 1 k-point): 2.5 min on 16 vCPUs (AMD EPYC).", "Our DFT code, HSE06 single point (8 atoms, 75 k-points): 1.9 min on 16 vCPUs (AMD EPYC).", "Our DFT code, r²SCAN single point with band energies (8 atoms, 75 k-points, bands at 4 k-points): 13 s on 4 vCPUs (AMD EPYC).", "Our DFT code, r²SCAN DFPT permittivity and Born charges with their ground state (8 atoms, 32 k-points): 1.9 min on 16 vCPUs (AMD EPYC).", "Our DFT code, r²SCAN DFPT Γ-point phonons with their ground state (8 atoms, 32 k-points): 12 min on 16 vCPUs (AMD EPYC).", "pydefect, finite-size charge corrections, 18 runs: 2 to 3 s each on 4 vCPUs, summing to 40 s.", "Its runs, timed or not, include those on the perfect crystal, and the semilocal search for the defect's structures."]}}